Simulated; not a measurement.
{"formula": "ZnAl2O4", "space_group": "Fd-3m", "property": "the electronic and static permittivities, Born charges and optical vibrations at Γ", "method": {"name": "the dielectric response, starting from the crystal as relaxed in r²SCAN0", "program": "our DFT code", "run_in": "r²SCAN0", "as_run": ["Our DFT code calculated the response to a field and the vibrations at Γ by perturbation theory in r²SCAN0, for the relaxed crystal."], "by_quantity": ["birefringence: r²SCAN0, of the electrons alone, at long wavelengths; in size", "refractive index: r²SCAN0, of the electrons alone, at long wavelengths"], "in_general": "Perturbation theory gives the electronic permittivity and, except in most magnets, the Born charges. Where it can't take the ground state's functional, another stands in. Harmonic vibrations give the ions' part. Against measurements, r²SCAN's electronic permittivity was typically 5% off (HSE06's 2%), at worst 31% high or 66% low, and the top frequency 3%. Across 120 crystals, r²SCAN's static permittivity was typically 4% off below 20, and 21% above. Our DFT code gives the electrons' response and force constants. A repeat uses VASP. Our own scripts take slopes where runs give only forces or Berry phases, impose symmetry and sum rules, find the modes, and apply Gonze and Lee's formulas."}, "notes": ["Our DFT code calculated the response to a field and the vibrations at Γ by perturbation theory in r²SCAN0, for the relaxed crystal."], "values": {"electronic_permittivity": 3.02, "static_permittivity": 8.2, "refractive_index": 1.737, "birefringence": 0, "lowest_optical_vibration_at_Γ_in_cm⁻¹": 201, "highest_vibration_at_Γ_without_the_longitudinal_shift_in_cm⁻¹": 811, "highest_vibration_at_Γ_with_the_longitudinal_shift_in_cm⁻¹": 862}, "structure": {"origin_choice": 2, "cell": {"a": 8.029}, "sites": [["Zn", "8a", 0.125, 0.125, 0.125], ["Al", "16d", 0.5, 0.5, 0.5], ["O", "32e", 0.2642, 0.2642, 0.2642]], "relaxed_in": "r²SCAN0", "starting_structure": "a measured one from the Crystallography Open Database"}, "notes_on_the_results": {"notes": ["Electronic permittivity ε∞, with the ions held: 3.02. Well below the gap and above the vibrations, the mean gives a refractive index of 1.737.", "Born charges in e, as means over directions: Zn +2.09, Al +2.91, O −1.98 (principal values −2.21, −1.86 and −1.86).", "Static permittivity, with the ions free and the cell held: 8.16. Of the 5.14 that the ions add to the mean, 3.19 comes from the vibration at 496 cm⁻¹ (kinetic energy 62% Al and 35% O), 0.76 from that at 228 cm⁻¹ (56% Zn, 22% O and 22% Al) and 0.64 from that at 566 cm⁻¹ (50% O and 45% Al). The polar vibrations' mean frequency, weighted by what each adds and taken over inverse squares, is 409 cm⁻¹.", "Optical vibrations at Γ, without the longitudinal shift, in cm⁻¹: 201 (×3), 228* (×3), 267 (×3), 371 (×3), 410 (×2), 435 (×2), 485 (×3), 496* (×3), 526 (×3), 566* (×3), 625 (×2), 679* (×3), 685 (×3), 688, 798, 811. Those marked * are infrared-active. The lowest one's kinetic energy is 94% Zn, and the highest one's 100% O. With the field that a long polar wave brings, the highest frequency in any direction is 862 cm⁻¹, and that vibration's kinetic energy is 56% O and 42% Al."]}, "run_times": {"this_calculation": ["Our DFT code, r²SCAN0 DFPT Γ-point phonons with their ground state (14 atoms, 4×4×4 k-mesh): 2.1 min on 16 vCPUs (AMD EPYC).", "Our DFT code, r²SCAN0 single point (14 atoms, 3×3×3 k-mesh): 10 s on 16 vCPUs (AMD EPYC).", "Our DFT code, r²SCAN0 DFPT permittivity and Born charges with their ground state (14 atoms, 3×3×3 k-mesh): 35 s on 16 vCPUs (AMD EPYC).", "Together these used 45 vCPU-minutes."]}}